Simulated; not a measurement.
{"formula": "Rb2ZrF6", "space_group": "P-3m1", "property": "relaxed structure and ground state", "method": {"name": "r²SCANh", "program": "dft", "in_general": "The crystal is relaxed with density functional theory in a plane-wave PAW code, using r²SCANh, a hybrid of r²SCAN with a tenth of exact exchange, with spin. DFT starts from a learned potential's guess (PET-MAD or PET-OMat) where that lies near the starting structure, and from the starting structure too where the guess goes far. A few collinear magnetic orders are tried wherever a moment survives, and the relaxation keeps the starting symmetry unless such an order lowers it. All this is at 0 K, for perfectly ordered crystals, without zero-point energy, spin–orbit coupling, a Hubbard U or long-range dispersion forces. Here r²SCAN relaxes each crystal first and searches its magnetic orders. r²SCANh then relaxes it again on a coarser k-mesh, and its energy is corrected to the usual mesh by the change that r²SCAN shows between the two. That leaves an error of about 2 meV per atom in an insulator, and up to 20 in a metal. Where both functionals give a crystal no moments and a gap of over 0.15 eV, and r²SCAN shows that the coarser mesh displaces its structure, that is corrected in the same way."}, "values": {"volume_Å3_per_atom": 17.17, "density_g_per_cm3": 4.04, "formation_energy_eV_per_atom": -3.71, "band_gap_eV": 8.78, "least_direct_gap_eV": 8.78, "magnetic_order": "none"}, "structure": {"cell": {"a": 6.122, "c": 4.76}, "sites": [["Rb", "2d", "1/3", "2/3", 0.3044], ["Zr", "1a", 0, 0, 0], ["F", "6i", 0.1589, 0.8411, 0.7697]], "relaxed_in": "r²SCANh", "starting_structure": "a measured one from the Crystallography Open Database", "before_relaxation": {"space_group": "P-3m1", "cell": {"a": 6.16, "c": 4.82}, "sites": [["Rb", "2d", "1/3", "2/3", 0.309], ["Zr", "1a", 0, 0, 0], ["F", "6i", 0.167, 0.833, 0.794]]}}, "measured": ["Measured at an unlisted temperature: a = 6.160 Å and c = 4.820 Å (Bode and Teufer, Zeitschrift für anorganische und allgemeine Chemie 283, 18, 1956; COD 1534286). The relaxed volume is 2.5% smaller. In the measured cell, the relaxed fractional coordinates put every atom within 0.15 Å of its measured place."], "notes_on_the_results": {"notes": ["Relaxed Rb₂ZrF₆: space group P-3m1, 9 atoms in the primitive cell, 17.17 Å³ per atom, 4.04 g/cm³", "Neighbours: Rb has 12 F (3 at 2.89, 6 at 3.08 and 3 at 3.15 Å) [RbF₁₂ anticuboctahedron]. Zr has 6 F at 2.01 Å [ZrF₆ octahedron, angles 87 to 93°]. F has 1 Zr at 2.01 Å and 4 Rb (1 at 2.89, 2 at 3.08 and 1 at 3.15 Å). The shortest Rb–Zr distance is 3.82 Å and Rb–Rb 4.00 Å.", "Formation energy: −3.710 eV per atom, from bcc Rb (space group Im-3m), ω-Zr (space group P6/mmm; r²SCANh puts this form 13 meV per atom lower than hcp Zr) and F₂ molecules.", "Magnetism: no moments.", "r²SCAN had relaxed the crystal to 17.22 Å³ per atom.", "Band gap (r²SCANh): 8.78 eV, direct, at Γ. The valence bands are as high at a point near k = (0, 0.26, 0.32), to within 0.01 eV. On this structure r²SCAN's gap is 7.68 eV, and direct. Here k is in the reciprocal axes of the conventional cell."]}, "run_times": {"this_calculation": ["r²SCAN single point, 4 runs (9 atoms): from 3 s (36 k-points) to 11 s (80 k-points, spin-polarised) on 4 vCPUs (Intel Xeon), summing to 28 s.", "r²SCAN relaxation (9 atoms, 80 k-points, 3 steps): 5 s on 4 vCPUs (AMD EPYC).", "r²SCANh relaxation (9 atoms, 36 k-points, 3 steps): 31 s on 16 vCPUs (Intel Xeon).", "r²SCAN single point with band energies, 2 runs (9 atoms, 80 k-points): 4 s (bands at 15 k-points) and 10 s (bands at 69 k-points) on 4 vCPUs.", "r²SCANh single point with band energies (9 atoms, 36 k-points, bands at 1 k-point): 8 s on 16 vCPUs (AMD EPYC).", "Together these used 14 vCPU-minutes."]}}